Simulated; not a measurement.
{"formula": "Ag2Nb4O11", "space_group": "R-3c", "property": "band gap under pressure", "method": {"name": "r²SCAN, from cells of slightly less and more volume with the shape and atoms relaxed, at 0 K", "program": "dft", "known_error": "In our tests of r²SCAN on nine mostly stiff crystals without moments, the gap's dE/d ln V was on average 1.0 eV from the measured one and its dE/dP 7 meV per GPa, though a soft crystal's error per GPa can be many times that."}, "notes": ["The remaining notes are on the crystal's structure and ground state.", "A measured crystal that otherwise matches it is reported with a distortion to a lower symmetry, which the calculated one lacks.", "r²SCAN puts Cu's and Ag's filled d levels too high, so such a compound's gap is typically 0.8 to 1.5 eV too narrow, and can close."], "caution": "Some of these results are doubtful; see the notes after them.", "values": {"gap_slope_with_pressure_meV_per_GPa": -1.6, "gap_slope_with_log_volume_eV": 0.28, "least_direct_gap_slope_with_log_volume_eV": 0.84, "hydrostatic_bulk_modulus_GPa": 170}, "structure": {"cell": {"a": 6.218, "c": 36.953}, "sites": [["Ag", "12c", 0, 0, 0.1702], ["Nb", "6b", 0, 0, 0], ["Nb", "18e", 0.3628, 0, 0.25], ["O", "12c", 0, 0, 0.0933], ["O", "18e", 0.7533, 0, 0.25], ["O", "36f", 0.0354, 0.2773, 0.531]], "relaxed_in": "r²SCAN", "starting_structure": "a calculated one from the Materials Project"}, "ground_state": {"method": "r²SCAN", "program": "dft", "energy_above_hull_meV_per_atom": 8, "band_gap_eV": 2.5, "magnetic_order": "none"}, "notes_on_the_results": {"notes": ["With 2% less and more volume (steps of 0.02 in ln V), and the shape and atoms relaxed, the pressure changes by +3.56 and −3.25 GPa, which is a bulk modulus of 170 GPa. Each 1% of volume changes a by 0.34% and c by 0.32%.", "The r²SCAN gap changes by −8 meV when squeezed and by +3 meV when stretched, so dE/d ln V is 0.28 eV and dE/dP is −1.6 meV per GPa. The two sides differ, so that slope is rough.", "The least direct gap changes by −19 meV when squeezed and by +14 meV when stretched, so its dE/d ln V is 0.84 eV and its dE/dP is −4.9 meV per GPa.", "In this method a strain lowers the structure's energy, so it is mechanically unstable, and these results are for it with its symmetry kept.", "A slope of under 1 eV in the volume is within the method's error, so even its sign is unsure."]}, "run_times": {"this_property": ["r²SCAN relaxation in a fixed cell, 7 runs (34 atoms, 100 k-points): from 13 s (3 steps) to 24 s (5 steps) on 16 vCPUs (AMD EPYC), summing to 2.2 min.", "r²SCAN single point with band energies, 3 runs (34 atoms, 32 k-points): from 9 s (bands at 19 k-points) to 13 s (bands at 31 k-points) on 16 vCPUs, summing to 34 s.", "Together these used 45 vCPU-minutes."]}}